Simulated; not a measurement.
{"formula": "Y6SnP3S2", "space_group": "C2/m", "property": "orbital make-up of the electronic states", "method": {"name": "r²SCAN, with Löwdin's projections of the states", "program": "our DFT code", "known_error": "In our tests on 61 crystals, our DFT code and VASP agreed within 0.05 eV on a centre and 1 point on a share nine times in ten, but another choice of orbitals often changes a share by 10 to 60% of itself, and typically moves a centre by 0.1 eV, or by 0.3 for an early metal's d and 0.7 for a metal's p."}, "notes": ["Our DFT code projects the states on free atoms' orbitals, made orthogonal by Löwdin's method, and our own script averages over energy, so counts and shares are approximate.", "A shell's centre is the mean energy of the middle 80% of its filled states, over all its element's atoms, and its marks are the means around their 10% and 90% points. Its count includes its share of the bonds, so a formally empty shell has one too.", "Energies are from the Fermi level, and states are counted down to −17 eV. A shell may have gaps between its marks, so its centre is a mean and needn't be a level. Weight in a distant band can pull a mark far out, and the centre too.", "Densities of states are of both spins, and are converged to about 5%, except beside narrow peaks and in dips. Those at the Fermi level are averaged over about 0.1 eV, so beside a steep edge they take in its tail.", "The rest of the states lies in shells that aren't named, such as most elements' outer s, or in no orbital, as between the atoms. Most metals' empty p shells aren't projected on, so their neighbours' counts and shares take in part of that weight.", "The d shell of Y is wide enough to take in part of the neighbours' states, so its weight in the filled states and at the Fermi level can be too high.", "These states are calculated without spin–orbit coupling, which would split Sn 5p."], "values": {"filled_shells": {"Y 4d": {"electrons_per_atom": 2.0, "centre_eV": null, "lower_mark_eV": null, "upper_mark_eV": -0.8}, "Sn 5s": {"electrons_per_atom": 1.3, "centre_eV": -7.38, "lower_mark_eV": -7.8, "upper_mark_eV": -5.6}, "Sn 5p": {"electrons_per_atom": 3.1, "centre_eV": -1.62, "lower_mark_eV": -3.8, "upper_mark_eV": -0.7}, "P 3p": {"electrons_per_atom": 4.0, "centre_eV": -3.13, "lower_mark_eV": -4.2, "upper_mark_eV": -2.3}, "S 3p": {"electrons_per_atom": 4.7, "centre_eV": -4.77, "lower_mark_eV": -5.5, "upper_mark_eV": -3.5}}, "states_at_the_fermi_level_per_eV_per_atom": 0.26, "mean_states_per_eV_per_atom_in_ranges_from_the_fermi_level": {"−1.5 to 0 eV": 0.29, "−0.3 to 0 eV": 0.21, "0 to 0.3 eV": 0.27, "0 to 1.5 eV": 0.38}, "shares_at_the_fermi_level_percent": {"Y 4d": 71, "Sn 5p": 14, "P 3p": 7, "S 3p": 3, "the rest": 5}, "states_at_the_fermi_level_per_eV_per_atom_of_its_element": {"Y 4d": 0.37, "Sn 5s": 0.003, "Sn 5p": 0.43, "P 3p": 0.076, "S 3p": 0.049}}, "structure": {"cell": {"a": 17.705, "b": 4.011, "c": 8.185, "beta": 103.45}, "sites": [["Y", "4i", 0.1654, 0, 0.5894], ["Y", "4i", 0.1726, 0, 0.0812], ["Y", "4i", 0.4996, 0, 0.2673], ["Sn", "2a", 0, 0, 0], ["P", "2c", 0, 0, 0.5], ["P", "4i", 0.3327, 0, 0.1696], ["S", "4i", 0.3297, 0, 0.6594]], "relaxed_in": "r²SCAN", "starting_structure": "a calculated one from the Alexandria database"}, "ground_state": {"method": "r²SCAN", "program": "our DFT code", "energy_above_hull_meV_per_atom": 55, "magnetic_order": "none"}, "notes_on_the_results": {"notes": ["Part of Y 4d lies far down, among the s bands, which pull its lower mark down to −9.0 eV, and can pull its centre too, which comes out at −3.39 eV, so neither is given as a value.", "Within 1.5 eV of the Fermi level the density of states, per eV and atom and averaged over about 0.1 eV, is highest (0.61) at the lower end of that range. Within 1.5 eV of the Fermi level it is lowest (0.14) at −0.65 eV."]}, "run_times": {"this_property": ["Our DFT code, r²SCAN single point with density of states (12 atoms, 405 k-points, 2,601-point k-mesh for the density of states): 89 s on 16 vCPUs (AMD EPYC)."]}}